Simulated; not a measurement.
{"property": "capture of carriers at a defect's level", "host": "4H-SiC", "formula": "SiC", "space_group": "P6_3mc", "defect": "an interstitial N", "symbol": "N_i", "level": "(0/-1)", "method": "Every value is calculated by DFT, and not measured, in our plane-wave PAW DFT code. Each is under its method's name: the screened hybrid HSE06; DD-r²SCAN, which is r²SCAN with a share of 1/ε∞ = 0.151 of unscreened exact exchange; the middle-range hybrid HISS; or plain r²SCAN, whose gap is too narrow. The cell has 160 sites, on r²SCAN's lattice, with a shifted 2×2×2 k-mesh and smooth cutoffs centred on 480 eV (HSE06 and HISS) and 510 eV (DD-r²SCAN and r²SCAN). Each charge's start came from a search of many sites, shapes and spins in r²SCAN and HSE06, on an earlier build. HSE06 relaxed those starts. To find two states that a downhill path joins, one charge's structure is then given the other charge and relaxed. Each method relaxed both states at those spins, and followed each along the line through the minima, with closed shells kept unpolarised. Lower electronic states were searched for at both minima's structures, and not at the other points. The points take a looser SCF tolerance than the default, which moved a test's energy by under 0.2 meV. Where the carrier leaves its orbital on the defect, the difference of the two curves is extended as a straight line. Levels have Kumagai and Oba's correction (Phys. Rev. B 89, 195205), and count from that method's own band edges. The ions beyond the cell are added, as a second vibration that a point charge displaces, to the relaxation energies, Huang–Rhys factors, light, barriers and cross-sections. Cross-sections follow Alkauskas, Yan and Van de Walle (Phys. Rev. B 90, 075202), on each method's anharmonic curves. All take HSE06's electron–phonon coupling with the bands within 26 meV of the edge, uncorrected for the cell's charge, and a point charge's Sommerfeld factor at HSE06's harmonic mean mass. That analysis is by our own code. There is no spin–orbit coupling, dispersion term, vibrational entropy or narrowing of the gap by vibrations.", "lab_check": {"result": "This kind missed most of the marks that were set before it was compared with measurements. Only its levels passed. The figures are HSE06's, mostly for Si, Ge and GaN, and no gate oxide or silicon nitride was checked.", "levels": "Passed in HSE06 and DD-r²SCAN, and missed in the other two. 55 of 57 were found, and missed by 0.13 eV on average (10% of the gap), and by up to 0.67. DD-r²SCAN's missed by 0.13, HISS's by 0.18 and r²SCAN's by 0.28. Differences within a host missed by 0.14 eV, which is 90% of their mean size, though those over 0.2 eV had the right sign in 93% of pairs. The only three in oxides (Ga₂O₃ and ZnO) were all about 0.4 eV too shallow (34 to 71% of their depth). HSE06's gaps of GaN and AlN are 8% too narrow, and the other hybrids' 5 to 16% too wide. Oxides' gaps may be further off.", "relaxation_energies": "Missed. 20 were too large by 0.17 eV on average (53% of the measured mean), as an offset and not a factor, and the other hybrids' were larger still. In GaN about 0.07 eV of that comes from how the measured ones are defined. Changes within a host were good to 28%, and those over 0.1 eV had the right sign in 96% of pairs. Ten phonon energies were 37% too low, largely as they leave out the ions beyond the cell.", "light": "Missed. All 16 energies were too low, by 0.45 eV on average (17%; DD-r²SCAN's missed by 12% and HISS's by 11%) and by up to 1.3 in ZnO, though changes over 0.2 eV within a host all had the right sign. Ten widths in GaN were within 11% on average, but their order was unreliable.", "cross_sections": "Missed badly. 30 of 44 got a value. The 16 that release under three times their relaxation energy were off by a median factor of 10, and by up to 10⁵. The other 14 were off by a median factor of about 6,000, and by up to 10¹⁰ or more, nearly all too low, as were all 7 at attractive centres.", "barriers": "Missed. The cross-sections' own had a value for only 11, which missed by 0.02 eV on average, or as much as their size. Of the 16 classical barriers on the curves, 8 were under 0.1 eV, and the rest were 0.12 to 2.3 eV. So a high barrier or a small cross-section here doesn't show that the real capture is slow."}, "known_error": "A random sample, of 69 levels of 25 defects, was repeated in HSE06 in a cell about twice as large, at one k-point. In gaps over 2 eV the levels moved by 0.3% of the gap on average, the relaxation energies by 1.5% of their mean and the barriers by 5% of theirs. In narrower gaps those were 1.3%, 7% and 27%, the last mostly in a few cases. Cross-sections typically moved under twofold, but at worst by over 10⁵ (in Ge). By the later, fuller set of those repeats, about one in nine distances between the minima, and one in seven Huang–Rhys factors, moved by 10% or more. Searching 26 crossings in all coordinates changed their barriers by about 20% of their mean, and lowered 5 by over 0.1 eV. In a small cell, VASP's HSE06 repeated 172 sums of the two relaxation energies to 0.3% of their mean in the wider gaps, and to 0.5% in the narrower. In one more it ended in another electronic state, and was 55% higher. A barrier that rests on an extended curve is rough. Searching 61 defects again, with three times the random moves, found a lower state at 7 of their 183 stable charges (4%).", "definitions": "Q is the mass-weighted distance along the straight line from the higher charge's minimum (x = 0) to the lower's (x = 1). A charge's relaxation energy is its energy at the other's structure above its own minimum. Its phonon energy is from the cell's curvature along Q about that minimum, and its Huang–Rhys factor counts the phonons in its relaxation. A barrier on the curves is the least classical energy at which the two states meet, with the carrier at its band's edge. Tunnelling or a crossing off the line can make a real activation energy far lower, and a repulsive centre's field adds to it. Marcus's is (released − λ)²/4λ, for the mean relaxation energy λ, where the two are within twofold. A capture is inverted if it releases more than the final charge's relaxation energy. Light's energies are vertical ones, between the level and that band's edge. They're given where they lie in the gap and both charges keep the carrier on the defect, and don't show that it glows. A width is at half height, for a Gaussian. It takes one vibration along the line for all those in the cell, and so is narrower than they would give wherever soft and stiff ones both take part. A cross-section is for direct capture by many phonons alone, into one final structure, and is the coefficient over √(3kT/m), with the density-of-states mass. It leaves out capture through excited or hydrogen-like states, other vibrations, Auger capture and light, so a real one can be far larger. The carrier is taken to be in its band, though many oxides trap holes by themselves. A host's atom between the sites, with an empty site beside it, has sometimes just swung aside by about 1 Å, with its bonds whole. A small v is a vacancy.", "band_gap_eV": {"HSE06": 3.14, "DD-r²SCAN": 3.5, "HISS": 3.68, "r²SCAN": 2.61}, "level_above_valence_band_eV": {"HSE06": 2.37, "DD-r²SCAN": 2.6, "HISS": 2.81, "r²SCAN": 2.02}, "distance_between_the_minima_u½Å": {"HSE06": 2.12, "DD-r²SCAN": 2.16, "HISS": 2.13, "r²SCAN": 2.16}, "longest_move_of_an_atom_Å": {"HSE06": 0.38, "DD-r²SCAN": 0.38, "HISS": 0.37, "r²SCAN": 0.38}, "part_of_each_relaxation_energy_from_ions_beyond_the_cell_eV": 0.09, "states": [{"charge": 0, "net_spin_μB": 1, "structure_in_HSE06": "One N lies 0.77 Å from a 4-fold site of C, with 1 C at 1.37 Å and 2 Si at 1.68 to 1.71 Å. Of the host's other atoms, these have drawn apart: Si–C from 1.90 to 2.50 Å and C–Si from 1.88 to 2.51 Å.", "relaxation_energy_eV": {"HSE06": 1.03, "DD-r²SCAN": 1.11, "HISS": 1.18, "r²SCAN": 1.02}, "phonon_energy_meV": {"HSE06": 43, "DD-r²SCAN": 45, "HISS": 46, "r²SCAN": 43}, "Huang_Rhys_factor": {"HSE06": 23.0, "DD-r²SCAN": 23.0, "HISS": 24.0, "r²SCAN": 22.0}}, {"charge": -1, "net_spin_μB": 0, "structure_in_HSE06": "One N lies 0.79 Å from a 4-fold site of C, with 1 C at 1.43 Å and 2 Si at 1.65 to 1.68 Å. Of the host's other atoms, these have drawn apart: C–Si from 1.88 to 2.79 Å.", "relaxation_energy_eV": {"HSE06": 0.72, "DD-r²SCAN": 0.74, "HISS": 0.78, "r²SCAN": 0.67}, "phonon_energy_meV": {"HSE06": 52, "DD-r²SCAN": 52, "HISS": 53, "r²SCAN": 51}, "Huang_Rhys_factor": {"HSE06": 13.0, "DD-r²SCAN": 13.0, "HISS": 14.0, "r²SCAN": 12.0}}], "electron_capture": {"reaction": "N_i(0) + e⁻ → N_i(-1)", "centre": "neutral", "energy_released_eV": {"HSE06": 0.77, "DD-r²SCAN": 0.9, "HISS": 0.87, "r²SCAN": 0.58}, "barrier_on_the_curves_eV": {"HSE06": 0.0, "DD-r²SCAN": 0.04, "HISS": 0.01, "r²SCAN": 0.01}, "Marcus's_barrier_eV": {"HSE06": 0.0, "DD-r²SCAN": 0.0, "HISS": 0.0, "r²SCAN": 0.02}, "emitted_light_eV": {"DD-r²SCAN": 0.16, "HISS": 0.1}, "absorbed_light_that_frees_the_carrier_eV": {"HSE06": 1.8, "DD-r²SCAN": 2.01, "HISS": 2.05, "r²SCAN": 1.6}, "direct_multiphonon_cross_section_at_300_K_cm²": {"HSE06": 1.6e-14, "DD-r²SCAN": 7.8e-15, "HISS": 1.3e-14, "r²SCAN": 1.8e-14}, "its_range_among_the_hybrids_in_decades": 0.3, "in_HSE06": {"coupling_eV_per_u½Å": 0.041, "coupling_taken_at": "N_i(-1)", "Sommerfeld_factor_at_300_K": 1.0, "coefficient_at_300_K_cm³_per_s": 3.1e-07, "cross_section_cm²": {"150 K": 2.2e-14, "450 K": 1.3e-14}, "its_activation_energy_near_300_K_eV": -0.01}}, "hole_capture": {"reaction": "N_i(-1) + h⁺ → N_i(0)", "centre": "attractive", "energy_released_eV": {"HSE06": 2.37, "DD-r²SCAN": 2.6, "HISS": 2.81, "r²SCAN": 2.02}, "barrier_rests_on_an_extended_curve_in": "HSE06, DD-r²SCAN, HISS and r²SCAN", "Marcus's_barrier_eV": {"HSE06": 0.64, "DD-r²SCAN": 0.76, "HISS": 0.85, "r²SCAN": 0.41}, "emitted_light_eV": {"HSE06": 1.34, "DD-r²SCAN": 1.49, "HISS": 1.63, "r²SCAN": 1.01}, "its_width_at_0_K_eV": {"HSE06": 0.51, "DD-r²SCAN": 0.53, "HISS": 0.56, "r²SCAN": 0.49}, "absorbed_light_that_frees_the_carrier_eV": {"HSE06": 3.1, "DD-r²SCAN": 3.34, "HISS": 3.59}, "doubts_on_the_cross_section": "An attractive centre often captures much faster through its hydrogen-like states.", "direct_multiphonon_cross_section_at_300_K_cm²": {"HSE06": 6.9e-20, "DD-r²SCAN": 1.3e-20, "HISS": 5.2e-21, "r²SCAN": 4.4e-18}, "its_range_among_the_hybrids_in_decades": 1.1, "in_HSE06": {"coupling_eV_per_u½Å": 0.006, "coupling_taken_at": "N_i(0)", "Sommerfeld_factor_at_300_K": 13.0, "coefficient_at_300_K_cm³_per_s": 6.3e-13, "cross_section_cm²": {"150 K": 5.6e-20, "450 K": 1.5e-19}, "its_activation_energy_near_300_K_eV": 0.03}}, "agreement_between_methods": {"the_level_lies": {"in the gap's upper half": "HSE06, DD-r²SCAN, HISS and r²SCAN"}, "the_lower_barrier_on_the_curves_is": {"the electron's": "HSE06, DD-r²SCAN, HISS and r²SCAN"}, "the_electron's_capture_is": {"inverted": "HSE06, DD-r²SCAN and HISS", "not inverted": "r²SCAN"}, "the_hole's_capture_is": {"inverted": "HSE06, DD-r²SCAN, HISS and r²SCAN"}, "range_of_λ_among_the_hybrids_as_percent_of_its_mean": 11}, "atoms_in_HSE06": {"orbital_that_takes_the_carrier": "By Löwdin's projections at x = 0.5 and one k-point, which can make like atoms differ, it has 58% on C1 (mostly p) and 7% on N1 (mostly p), and 3% on the half of the atoms that is furthest from the defect.", "bonds_and_near_distances_that_change_most_Å_from_0_to_-1": ["Si1–C1 2.495 → 2.025", "Si1–C2 1.847 → 1.944", "Si2–N1 1.711 → 1.651", "C1–N1 1.372 → 1.426", "C3–Si4 1.846 → 1.818", "C4–Si3 1.862 → 1.889"], "columns": "atom | place at x = 0, in Å from the defect's middle | move to x = 1, in Å | moments at x = 0 and 1, in μB | Bader charges likewise", "nearest_atoms": ["N1 | 0.00 0.00 0.00 | 0.03 0.09 0.10 | 0.10 0.00 | -2.03 -2.03", "C1 | -0.01 -1.12 0.79 | 0.00 -0.17 -0.34 | 0.49 0.00 | -1.09 -1.65", "Si1 | 0.00 -0.47 -1.62 | 0.01 -0.10 0.18 | 0.04 0.00 | 2.95 2.95", "Si2 | 0.00 1.38 1.01 | 0.00 0.05 0.06 | 0.03 0.00 | 2.96 2.96", "C2 | 0.00 1.29 -2.18 | 0.00 -0.06 0.02 | 0.01 0.00 | -2.87 -2.85", "Si3 | 1.65 -1.67 1.21 | -0.06 -0.02 -0.08 | 0.05 0.00 | 2.89 2.88", "C3 | 1.57 -3.37 0.48 | 0.02 -0.05 0.01 | 0.03 0.00 | -2.87 -2.88", "C4 | 1.58 -1.55 3.07 | -0.02 0.02 -0.05 | 0.02 0.00 | -2.87 -2.88", "Si4 | 3.10 -4.20 1.10 | 0.01 -0.01 0.00 | 0.01 0.00 | 2.88 2.89"]}, "curves_in_HSE06": {"columns": "x | Q in u½Å | the cell's energy in eV above its own minimum, of N_i(0) | of N_i(-1). Brackets mark a point that the curve leaves out, as one charge's electrons are changing their state there or before it, and a dash one that wasn't obtained.", "points": ["-1.33 | -2.83 | 2.595 | (3.134)", "-1.01 | -2.15 | 1.416 | (2.054)", "-0.71 | -1.50 | 0.637 | 1.369", "-0.39 | -0.83 | 0.174 | 0.947", "0.00 | 0.00 | 0.000 | 0.634", "0.25 | 0.53 | 0.059 | 0.445", "0.50 | 1.06 | 0.229 | 0.246", "0.75 | 1.59 | 0.517 | 0.075", "1.00 | 2.12 | 0.943 | 0.000", "1.36 | 2.88 | (1.757) | 0.232", "1.56 | 3.31 | – | 0.635", "1.79 | 3.79 | – | 1.441", "2.00 | 4.25 | – | 2.649"]}, "host_crystal": {"primitive_cell_Å": ["3.0779 0.0000 0.0000", "-1.5390 2.6655 0.0000", "0.0000 0.0000 10.0772"], "supercell_matrix": [[0, 4, 0], [2, -1, -1], [-5, -2, 0]], "nearest_image_Å": 12.3, "means_over_directions_in_r²SCAN": {"optical_permittivity": 6.64, "static_permittivity": 10.0, "mean_longitudinal_optical_phonon_meV": 121}, "masses_of_one_band_and_valley_in_HSE06": {"electron": {"density_of_states": 0.35, "harmonic_mean": 0.34}, "hole": {"density_of_states": 1.6, "harmonic_mean": 0.68}}}, "notes_on_the_results": {"notes_with_values_in_HSE06_unless_they_name_another_method": ["This N_i(-1) lies 0.33 eV above the lowest that was found at that charge, and so is metastable. The level between the two charges' lowest states is at 2.05 eV from the valence band's edge."]}, "run_times": ["HSE06 relaxation and search for lower electronic states in our DFT code, 4 runs (161 atoms): 23 to 41 s each on one H200.", "HSE06 in our DFT code: both charges' relaxations, the points of both curves, and the searches for lower electronic states (161 atoms): 168 s on one H200.", "HSE06 relaxation of the perfect supercell, and band edges in the primitive cell, in our DFT code (160 atoms): 14 s on one H200.", "HSE06 electron–phonon couplings with the band edges in our DFT code (161 atoms): 139 s on one H200.", "DD-r²SCAN in our DFT code: both charges' relaxations, the points of both curves, and the searches for lower electronic states (161 atoms): 261 s on one H200.", "DD-r²SCAN relaxation of the perfect supercell, and band edges in the primitive cell, in our DFT code (160 atoms): 15 s on one H200.", "HISS in our DFT code: both charges' relaxations, the points of both curves, and the searches for lower electronic states (161 atoms): 216 s on one H200.", "HISS relaxation of the perfect supercell, and band edges in the primitive cell, in our DFT code (160 atoms): 38 s on one H200.", "r²SCAN in our DFT code: both charges' relaxations, the points of both curves, and the searches for lower electronic states (161 atoms): 669 s on 32 vCPUs (AMD EPYC).", "r²SCAN relaxation of the perfect supercell, and band edges in the primitive cell, in our DFT code (160 atoms): 17 s on 32 vCPUs (AMD EPYC)."]}